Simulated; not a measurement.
{"formula": "Fe3Sb4O6F6", "space_group": "R3m", "property": "electronic permittivity and Born charges", "method": {"name": "HSE06 perturbation theory, with the ions held, on the structure from r²SCAN+U (U = 2.5 eV on Fe), in its magnetic order", "program": "dft", "known_error": "In our tests of HSE06 on 15 magnetic insulators, beside four in which it gave no value or didn't finish, the electronic permittivity was typically 6% from the measured one, and no crystal's mean error was much over 10%, except in two compounds of Eu, whose values were 20 and 51% too high."}, "notes": ["The indices and the reflectance, at normal incidence, hold well below the gap and above the vibrations, and the polarisability is by Clausius and Mossotti's relation. A single permittivity is a mean over directions, and the single index and the reflectance follow from the mean electronic permittivity. The principal indices are listed lowest first, and the birefringence is their spread.", "Tensors have x along a and y in the plane of a and b, and a Born tensor is that of the atom at its site's listed position, with a row for each direction of the field. An element's sites are numbered in the structure's order.", "The values leave out spin–orbit coupling.", "The remaining notes are on the crystal's structure and ground state.", "In our tests on oxides, the gap in r²SCAN with a U missed measured ones by 0.5 eV on average, and was about as often too wide as too narrow.", "r²SCAN+U can choose the wrong magnetic order, or give one to a crystal that really has none.", "With a U, an order of the d orbitals can distort a crystal far more than it really does."], "caution": "Some of these results are doubtful; see the notes after them.", "structure": {"cell": {"a": 11.791, "c": 7.104}, "sites": [["Fe", "9b", 0.1654, 0.8346, 0], ["Sb", "3a", 0, 0, 0.9845], ["Sb", "9b", 0.1043, 0.8957, 0.5598], ["O", "9b", 0.0813, 0.9187, 0.8322], ["O", "9b", 0.2519, 0.7481, 0.1675], ["F", "18c", 0.001, 0.2546, 0.1714]], "relaxed_in": "r²SCAN+U (U = 2.5 eV on Fe)", "starting_structure": "a calculated one from the Open Quantum Materials Database"}, "values": {"electronic_permittivity": 3.29, "refractive_index": 1.81, "principal_refractive_indices": [1.814, 1.814, 1.817], "birefringence": 0.003, "reflectance_below_the_gap": 0.084, "electronic_polarisability_Å3_per_formula_unit": 29.5, "electronic_permittivity_tensor": [[3.29, 0, 0], [0, 3.29, 0], [0, 0, 3.3]], "born_charges_e": [{"site": "Fe", "mean": 2.44, "tensor": [[2.5, -0.09, 0.17], [-0.09, 2.4, -0.1], [0.17, -0.1, 2.42]]}, {"site": "Sb1", "mean": 3.08, "tensor": [[3.23, 0, 0], [0, 3.23, 0], [0, 0, 2.77]]}, {"site": "Sb2", "mean": 3.16, "tensor": [[3.0, 0.18, 0.1], [0.18, 3.21, -0.06], [0.12, -0.07, 3.28]]}, {"site": "O1", "mean": -1.89, "tensor": [[-1.86, 0.58, 0.55], [0.58, -1.2, -0.32], [0.54, -0.31, -2.62]]}, {"site": "O2", "mean": -1.91, "tensor": [[-1.87, -0.76, -0.36], [-0.76, -2.75, 0.21], [-0.37, 0.21, -1.12]]}, {"site": "F", "mean": -1.41, "tensor": [[-1.51, -0.27, 0.23], [-0.11, -1.28, 0.26], [0.34, 0.11, -1.44]]}]}, "ground_state": {"method": "r²SCAN+U", "program": "dft", "energy_above_hull_meV_per_atom": 7, "magnetic_order": "antiferromagnetic"}, "notes_on_the_results": {"notes": ["Where the gap without exact exchange is narrow or closed, as it is here, HSE06's electronic permittivity can be far off.", "The structure's stability wasn't tested in HSE06. In r²SCAN+U a vibration at Γ is imaginary, at 448i cm⁻¹.", "The remaining notes are on the crystal's structure and ground state.", "The crystal's relaxation began in space group I-43m with 19 atoms in the primitive cell, and didn't keep that symmetry."]}, "run_times": {"this_property": ["HSE06 single point (38 atoms, 3×3×3 k-mesh, spin-polarised): 15 min on 16 vCPUs (AMD EPYC).", "HSE06 DFPT permittivity and Born charges with their ground state (38 atoms, 3×3×3 k-mesh, spin-polarised): 96 min on 32 vCPUs (AMD EPYC).", "Together these used 55 vCPU-hours."]}}